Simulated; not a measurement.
{"formula": "Mg3Nb6O11", "space_group": "P-3m1", "property": "surface energy and band edges", "of": {"face": "(0 1 -1 1)", "terminations": ["Nb4O5, with Mg at 1.04 Å beneath it as cut", "Mg, with Nb at 0.94 Å beneath it as cut"]}, "method": {"name": "r²SCAN on a slab, with HSE06 for the band edges that are marked so", "program": "dft", "known_error": "In our tests on ten faces, ionisation energies were on average 0.4 eV off in HSE06 and 0.8 in r²SCAN, and up to 1.1 and 1.7 too low (MgO), and seven faces' affinities 0.3 and 0.4 eV off on average, and up to 0.9 and 1.2; the surface energy is untested."}, "notes": ["The band edges given are the crystal's own.", "The surface stress is rough: in our test on one face of a metal, it went from 0.8 to 1.9 N/m with the mesh and the thickness.", "The cut breaks 9.1 Nb–O (2.08 to 2.22 Å), 7.2 Nb–Nb (2.80 Å) and 5.4 Mg–O (1.97 to 2.08 Å) bonds per nm², for the two new faces together.", "The slab's two sides differ, so its energy and stress are their means, and any pair of numbers is in the order of the terminations.", "The slab is bare and stoichiometric. A learned potential (PET-OMat) chose its cut and starting positions, from which r²SCAN relaxed it, with its middle held. A reconstruction may have been missed."], "caution": "Some of these results are doubtful; see the notes after them.", "values": {"mean_surface_energy_J_per_m2": 1.66, "ionisation_energy_eV": [3.57, 2.39], "electron_affinity_eV": [3.06, 1.89], "ionisation_energy_hse06_eV": [4.18, 2.77], "electron_affinity_hse06_eV": [2.95, 1.54], "work_function_eV": [3.12, 1.95], "mean_tensile_surface_stress_averaged_over_directions_N_per_m": 0.8, "outer_atoms_move_out_from_slab_middle_A": [{"O": {"least": -0.17, "greatest": 0.84}, "Nb": {"least": -0.12, "greatest": 0.01}}, {"Mg": -1.0}]}, "structure": {"cell": {"a": 6.049, "c": 7.467}, "sites": [["Mg", "1a", 0, 0, 0], ["Mg", "2d", "1/3", "2/3", 0.0764], ["Nb", "6i", 0.1544, 0.8456, 0.653], ["O", "2d", "1/3", "2/3", 0.8124], ["O", "3f", 0.5, 0, 0.5], ["O", "6i", 0.1559, 0.8441, 0.1733]], "relaxed_in": "r²SCAN", "starting_structure": "a measured one from the Crystallography Open Database", "slab": {"atoms": 100, "thickness_A": 21.4, "surface_cell": {"a": 6.05, "b": 9.61, "gamma": 108.3}}}, "ground_state": {"method": "r²SCAN", "program": "dft", "energy_above_hull_meV_per_atom": 0, "magnetic_order": "none"}, "notes_on_the_results": {"notes": ["Relaxing forms new Mg–O bonds of 2.10 Å in place of severed ones.", "It moves Mg atoms by up to 1.7 Å, so the values are of a face that has rearranged, and may no longer end as it was cut.", "The slab has no gap, because its faces have states of their own or charge passes between them. Moments or a larger reconstruction could open a gap and lower the energy.", "HSE06 was run on a mesh that is coarse for a slab with no gap, so its band edges are less sure.", "Another cut of this face gives 1.74 J/m², as the mean of its two sides.", "The remaining notes are on the crystal's structure and ground state.", "At its size, the gap in r²SCAN is typically 20 to 40% too narrow, by our tests, and can be under half the real one."]}, "run_times": {"this_property": ["The learned potential PET-OMat, first guess at the structure, which DFT may not use (20 atoms): 9 s on 4 vCPUs (Intel Xeon).", "The learned potential PET-OMat, screening and relaxations of candidate slabs, 3 runs (at most 128 atoms): from 79 s (1 face) to 8.1 min (13 faces) on 16 vCPUs, summing to 12 min.", "r²SCAN single point, 25 runs: from 17 s (20 atoms, 9×9×9 k-mesh) to 28 min (120 atoms, 30 k-points, cell with vacuum) on 16 vCPUs, summing to 2.1 h.", "r²SCAN single point, 5 runs: from 11 s (20 atoms, 5×5×5 k-mesh) to 53 s (40 atoms, 9 k-points, cell with vacuum) on 4 vCPUs (AMD EPYC), summing to 2.6 min.", "r²SCAN single point, 2 runs (200 atoms, 30 k-points, cell with vacuum): 98 min to 1.9 h each on 32 vCPUs (AMD EPYC).", "r²SCAN relaxation in a fixed cell, 14 runs (cell with vacuum): from 81 s (40 atoms, 16 k-points, 6 steps) to 4.8 h (200 atoms, 12 k-points, 7 steps) on 16 vCPUs, summing to 8.2 h.", "HSE06 single point with band energies (20 atoms, 100 k-points, bands at 2 k-points): 99 s on 16 vCPUs (AMD EPYC).", "r²SCAN single point with band energies (20 atoms, 100 k-points, bands at 1 k-point): 12 s on 4 vCPUs (AMD EPYC).", "r²SCAN single point with band energies (60 atoms, 20 k-points, bands at 16 k-points, cell with vacuum): 2.4 min on 16 vCPUs (AMD EPYC).", "HSE06 single point, 3 runs (cell with vacuum): from 7.1 min (40 atoms, 16 k-points) to 7.1 h (60 atoms, 16 k-points) on 16 vCPUs (AMD EPYC), summing to 7.4 h.", "HSE06 single point, 2 runs (cell with vacuum): 29 min (80 atoms, 8 k-points) and 55 min (120 atoms, 6 k-points) on 32 vCPUs (AMD EPYC).", "Together these used 445 vCPU-hours.", "These runs were for 6 cuts of its faces together."]}}